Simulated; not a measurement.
{"formula": "Sn5O2(PO4)2", "space_group": "P-1", "property": "elastic stiffness", "method": {"name": "r²SCAN, from the stresses under strains of about 1% with the atoms relaxed, at 0 K", "program": "dft", "known_error": "In our tests of r²SCAN on semiconductors and insulators without moments, the bulk modulus was typically 6% from the measured one (167 crystals), and the shear modulus 4%, mostly too high (57)."}, "notes": ["The constants are the independent ones, in Voigt's notation, with x along a and y in the plane of a and b.", "The first three moduli are a polycrystal's, as Hill's means of Reuss's and Voigt's bounds, and they give the sound speeds and the Debye temperature. The hydrostatic bulk modulus is a single crystal's, in the limit of zero pressure. The minimum conductivity is Cahill's estimate of what vibrations alone would carry in the same solid fully disordered, at high temperature, and isn't the crystal's.", "An elastically stable crystal can still have unstable vibrations.", "The values leave out spin–orbit coupling.", "The remaining notes are on the crystal's structure and ground state.", "The gap in r²SCAN is typically 20 to 30% too narrow, by our tests."], "structure": {"cell": {"a": 7.209, "b": 7.233, "c": 12.994, "alpha": 88.56, "beta": 86.54, "gamma": 61.73}, "sites": [["Sn", "2i", -0.0023, 0.3064, 0.3349], ["Sn", "2i", 0.062, 0.7664, 0.3684], ["Sn", "2i", 0.1964, 0.194, 0.8819], ["Sn", "2i", 0.325, 0.6928, 0.1249], ["Sn", "2i", 0.4432, 0.7828, 0.6414], ["P", "2i", 0.0617, 0.8029, 0.8954], ["P", "2i", 0.4768, 0.2385, 0.6223], ["O", "2i", 0.061, 0.7084, 0.212], ["O", "2i", 0.0792, 0.7089, 0.0062], ["O", "2i", 0.1112, 0.6266, 0.8172], ["O", "2i", 0.1154, 0.9093, 0.6494], ["O", "2i", 0.1673, 0.025, 0.1144], ["O", "2i", 0.2232, 0.8839, 0.8808], ["O", "2i", 0.3194, 0.4737, 0.6134], ["O", "2i", 0.3473, 0.7908, 0.3051], ["O", "2i", 0.3582, 0.1197, 0.6655], ["O", "2i", 0.4105, 0.8519, 0.4824]], "relaxed_in": "r²SCAN", "starting_structure": "a calculated one from the Materials Project"}, "values": {"bulk_modulus_GPa": 17.7, "shear_modulus_GPa": 12.4, "young_modulus_GPa": 30.2, "poisson_ratio": 0.22, "elastically_stable": true, "elastic_constants_GPa": {"C11": 46.3, "C12": 9.4, "C13": 1.4, "C22": 39.2, "C23": 5.2, "C33": 48.3, "C44": 8.8, "C55": 6.7, "C66": 15.3, "C14": 4.1, "C15": 1.6, "C16": 1.6, "C24": 0.9, "C25": 0.8, "C26": 4.8, "C34": 4.1, "C35": 1.2, "C36": -2.4, "C45": 0.0, "C46": 1.9, "C56": -0.6}, "density_g_per_cm3": 4.55, "hydrostatic_bulk_modulus_GPa": 17.1, "bulk_modulus_bounds_GPa": [17.1, 18.4], "shear_modulus_bounds_GPa": [10.8, 14.0], "universal_anisotropy_index": 1.5, "bulk_over_shear_modulus": 1.43, "young_moduli_along_x_y_z_GPa": [41.9, 35.2, 44.6], "linear_compressibilities_along_x_y_z_per_TPa": [19.3, 19.3, 19.9], "longitudinal_sound_speed_km_per_s": 2.75, "transverse_sound_speed_km_per_s": 1.65, "mean_sound_speed_km_per_s": 1.83, "debye_temperature_K": 210, "minimum_lattice_thermal_conductivity_W_per_m_K": 0.5}, "ground_state": {"method": "r²SCAN", "program": "dft", "energy_above_hull_meV_per_atom": 0, "magnetic_order": "none"}, "run_times": {"this_property": ["r²SCAN relaxation in a fixed cell for the elastic constants, 13 runs (34 atoms, 32 k-points): from 33 s (4 steps) to 95 s (8 steps) on 16 vCPUs (AMD EPYC), summing to 13 min."]}}